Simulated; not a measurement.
{"formula": "Cs2Bi2Ga2O7", "space_group": "P-3m1", "property": "electric field gradients and quadrupole couplings", "method": {"name": "r²SCAN", "program": "dft", "known_error": "In our tests on 74 crystals, 83 quadrupole couplings of various elements lay typically 10% from the measured ones, and within 25% four times in five, though small ones can be far off."}, "notes": ["The gradients are for atoms at rest. Vzz is the tensor's principal value of largest size. A coupling is the size of eQVzz/h, for the isotope's tabulated quadrupole moment Q (Stone, IAEA, INDC(NDS)-0833, 2021, and for Bi arXiv:2503.19488). A site's number counts its element's sites in the structure's order. The gradients are calculated with harder PAW data than usual, which can change the gradients at elements other than Bi by about a tenth.", "Spin–orbit coupling is left out, which can move the gradients at and beside Bi. In our tests it moved some heavy elements' by next to nothing, and Bi's in Bi₂Se₃ by over half."], "structure": {"cell": {"a": 5.914, "c": 9.011}, "sites": [["Cs", "2d", "1/3", "2/3", 0.408], ["Bi", "2d", "1/3", "2/3", 0.8554], ["Ga", "2c", 0, 0, 0.2005], ["O", "1a", 0, 0, 0], ["O", "6i", 0.1682, 0.8318, 0.7248]], "relaxed_in": "r²SCAN", "starting_structure": "a calculated one, made by putting other elements into a structure from the Materials Project or the Crystallography Open Database and relaxing it with the learned potential PET-OMat"}, "values": {"sites": {"Cs": {"Vzz_1e21_V_per_m2": 4.46, "asymmetry": 0.0, "isotope": "133Cs", "quadrupole_coupling_size_MHz": 0.37, "highest_NQR_line_MHz": 0.079}, "Bi": {"Vzz_1e21_V_per_m2": -50.5, "asymmetry": 0.0, "Vzz_axis": "along c", "isotope": "209Bi", "quadrupole_coupling_size_MHz": 516, "highest_NQR_line_MHz": 85.9}, "Ga": {"Vzz_1e21_V_per_m2": -0.053, "asymmetry": 0.0, "isotope": "69Ga", "quadrupole_coupling_size_MHz": 0.221, "highest_NQR_line_MHz": 0.11}, "O1": {"Vzz_1e21_V_per_m2": 9.52, "asymmetry": 0.0, "isotope": "17O", "quadrupole_coupling_size_MHz": 5.9, "highest_NQR_line_MHz": 1.77}, "O2": {"Vzz_1e21_V_per_m2": 8.38, "asymmetry": 0.61, "isotope": "17O", "quadrupole_coupling_size_MHz": 5.19, "highest_NQR_line_MHz": 1.46}}}, "ground_state": {"method": "r²SCAN", "program": "dft", "energy_above_hull_meV_per_atom": 0, "magnetic_order": "none"}, "notes_on_the_results": {"notes": ["By Löwdin's projections, Bi's p orbital along the axis of Vzz holds 0.79 electrons, and the two across it 0.54 each on average. These counts move charge from anions to cations, so they compare only between sites with like neighbours, and to about 0.03 electron. In our tests such counts followed large changes of a gradient, but not always those of about 10%.", "The remaining notes are on the crystal's structure and ground state.", "Without spin–orbit coupling, a wide gap in r²SCAN of an oxide of Bi is typically within about 10% of the measured edge of absorption."]}, "run_times": {"this_property": ["r²SCAN single point with electric field gradients (13 atoms, 196 k-points, 800 eV cutoff): 77 s on 4 vCPUs (Intel Xeon).", "r²SCAN single point (13 atoms, 196 k-points): 26 s on 4 vCPUs (Intel Xeon).", "Together these used 6.9 vCPU-minutes."]}}